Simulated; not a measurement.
{"formula": "RbAgSe3", "space_group": "C2/c", "property": "band gap", "method": {"name": "HSE06, without phonons or spin–orbit coupling, but for the values that name the coupling", "program": "dft", "known_error": "In our tests on 80 compounds of Cu or Ag, HSE06 missed the measured gap by 0.35 eV on average, and was usually too narrow."}, "notes": ["HSE06's band edges were sought on its k-mesh, at points where the ground state's bands lie at or near their edges, and where its own levels pointed to a narrower gap. So a place that symmetry doesn't fix is usually taken from those bands, and is only rough.", "Coordinates of k are in the reciprocal axes of the conventional cell."], "structure": {"cell": {"a": 6.541, "b": 11.874, "c": 7.79, "beta": 105.54}, "sites": [["Rb", "4e", 0, 0.1668, 0.25], ["Ag", "4e", 0, 0.4568, 0.25], ["Se", "4e", 0, 0.8032, 0.25], ["Se", "8f", 0.2414, 0.4237, 0.0554]], "relaxed_in": "r²SCAN+rVV10", "starting_structure": "a calculated one from the Alexandria database"}, "values": {"band_gap_eV": 1.14, "gap_type": "indirect", "valence_top_at": "near k = (0.52, 0, 0.09)", "conduction_bottom_at": "zone-boundary point k = (0, 1, 0)", "least_direct_gap_eV": 1.68, "least_direct_gap_at": "near k = (0.34, 1, −0.38)", "band_gap_with_spin_orbit_eV": 1.14}, "ground_state": {"method": "r²SCAN+rVV10", "program": "dft", "energy_above_hull_meV_per_atom": 37, "band_gap_eV": 0.66, "magnetic_order": "none"}, "notes_on_the_results": {"notes": ["Spin–orbit coupling doesn't change the gap in r²SCAN on this structure, and so is taken not to change HSE06's."]}, "run_times": {"this_property": ["HSE06 single point with band energies (10 atoms, 4×4×4 k-mesh, bands at 6 k-points): 38 s on 16 vCPUs (AMD EPYC).", "HSE06 single point (10 atoms, 4×4×4 k-mesh): 39 s on 16 vCPUs (Intel Xeon).", "r²SCAN single point, 2 runs (10 atoms): 8 s (40 k-points) and 22 s (180 k-points) on 4 vCPUs (AMD EPYC).", "r²SCAN single point with band energies (10 atoms, 80 k-points, bands at 130 k-points): 11 s on 16 vCPUs (AMD EPYC).", "r²SCAN single point with band energies, 2 runs (10 atoms, 80 k-points): 15 s (bands at 30 k-points) and 16 s (bands at 35 k-points) on 4 vCPUs (AMD EPYC).", "r²SCAN+SOC single point with band energies (10 atoms, 60 k-points, with a search for the band edges over many further k-points): 25 s on 16 vCPUs (Intel Xeon).", "Together these used 34 vCPU-minutes.", "Of these, the runs added for a study of the band edges with spin–orbit coupling (methods run: r²SCAN, r²SCAN+SOC) used 14 vCPU-minutes.", "A calculation may also rest on runs that weren't added for it."]}}